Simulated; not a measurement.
{"material": "amorphous Si₀.₆La₀.₄O₁.₈ on GaN", "family": "amorphous insulators on GaN and silicon carbide", "design": {"channel": "GaN", "host": "Si", "guest": "La", "share": 0.4, "nitrogen": 0}, "what": "one cell of amorphous Si₀.₆La₀.₄O₁.₈", "formula": "La16O72Si24", "method": "Quenched from the melt with the learned potential PET-MAD, which also gave the vibrations, and relaxed with its cell in r²SCAN (our DFT code). The gap with vibrations is from one snapshot, so its difference from the gap at rest is noisy. A gap is at Γ. It passes over one filled level for every 20 anions, and up to as many empty ones that are spread over fewer than ten atoms. The optical permittivity is from r²SCAN in VASP.", "check_against_measurements": {"summary": "Barriers for holes were compared with 18 photoemission values from three groups, mostly of simple oxides on GaN. A change of insulator within one group's values was 0.63 eV off, against 1.03 eV for predicting no change, but among the metal oxides alone it was hardly better than predicting no change. Barriers for electrons failed the same check (1.6 eV off, no better than no change), and oxynitrides, the interface's own dipole and the other properties are unchecked.", "properties": {"barrier for holes": {"bar": "missed, with an error in a change of 0.63 eV, where 0.5 was allowed and predicting no change gives 1.03", "least_change_taken_as_resolved": "0.65 eV"}}, "failed": {"barrier for electrons": "an error in a change of 1.63 eV, against a bar of 0.50 and 1.60 for predicting no change"}}, "known_limit": "Against 12 measured cases on GaN and SiC, ten of this method's conduction edges were within about 0.8 eV, as often high as low. MgO's was about 3 eV too low, and that of an oxide of Al and Ti 1.5 eV too high. So a change in the barrier for electrons between insulators was no better than predicting none.", "caveats": ["By our own rule, a cell is partly crystallised if its cations' strongest Bragg peak is over half a perfect crystal's. Glassy ones have 0.15 to 0.4 of it, and some lie between.", "The hybrid's gaps of these glasses can miss those of real films by about 2 eV either way. Silica's is 9.9 eV against a measured 8.9 (Afanas'ev and Stesmans, 2000), and MgO's barriers on GaN are 2.3 eV for holes and 0.1 for electrons, against a measured 1.2 and 2.8 (Supardan and colleagues, 2019)."], "quench_ps": 13.8, "partly_crystallised": false, "density_g_cm3": 4.095, "optical_permittivity_zz": 2.964, "gap_ev": {"r2scan": 4.725, "hse06": 5.968, "dielectric_dependent_pbe0": 7.557, "dielectric_dependent_pbe0_with_vibrations": 7.269}, "cations": {"La": {"anions_around": 7.25, "median_bond_angstrom": 2.502}, "Si": {"anions_around": 4.0, "median_bond_angstrom": 1.628}}, "largest_force_left_ev_angstrom": 0.033, "structure_from_learned_potential": {"lattice_angstrom": [[11.798, 0.0, 0.0], [0.0, 11.798, 0.0], [0.0, 0.0, 11.798]], "sites_fractional": [["O", 0.8997, 0.7903, 0.6867], ["O", 0.4, 0.8735, 0.5785], ["O", 0.1491, 0.5908, 0.0392], ["Si", 0.3615, 0.6784, 0.3482], ["La", 0.8694, 0.776, 0.8839], ["O", 0.9024, 0.5766, 0.86], ["O", 0.8515, 0.8508, 0.2232], ["Si", 0.7653, 0.7395, 0.2099], ["La", 0.6132, 0.7749, 0.4563], ["O", 0.5683, 0.2129, 0.7561], ["La", 0.23, 0.9763, 0.0716], ["O", 0.9647, 0.7531, 0.0585], ["O", 0.2338, 0.6777, 0.3949], ["La", 0.647, 0.0614, 0.8727], ["La", 0.0164, 0.9015, 0.5297], ["La", 0.9997, 0.238, 0.6617], ["Si", 0.1417, 0.6317, 0.4854], ["O", 0.1476, 0.6384, 0.818], ["Si", 0.2972, 0.2272, 0.1089], ["O", 0.4164, 0.3469, 0.8693], ["O", 0.2215, 0.8, 0.9521], ["O", 0.0436, 0.483, 0.7004], ["Si", 0.6115, 0.2894, 0.3926], ["Si", 0.9397, 0.0447, 0.9538], ["O", 0.515, 0.3926, 0.3792], ["O", 0.8371, 0.6312, 0.2478], ["O", 0.0046, 0.9422, 0.8792], ["La", 0.7244, 0.042, 0.2178], ["O", 0.622, 0.2202, 0.2766], ["O", 0.4005, 0.3156, 0.1298], ["O", 0.5643, 0.5446, 0.0626], ["O", 0.8439, 0.1, 0.8793], ["O", 0.1382, 0.8675, 0.6961], ["O", 0.3897, 0.0605, 0.6944], ["O", 0.718, 0.0158, 0.42], ["Si", 0.9583, 0.8678, 0.1337], ["Si", 0.6204, 0.7542, 0.7842], ["O", 0.2409, 0.4572, 0.274], ["O", 0.1807, 0.3041, 0.0698], ["O", 0.5958, 0.2422, 0.9668], ["O", 0.6866, 0.7137, 0.6668], ["La", 0.3294, 0.865, 0.7884], ["O", 0.4632, 0.9482, 0.9145], ["O", 0.0364, 0.7154, 0.486], ["O", 0.6181, 0.9774, 0.0668], ["O", 0.5883, 0.1958, 0.495], ["Si", 0.4532, 0.0077, 0.5907], ["Si", 0.0927, 0.9721, 0.7713], ["O", 0.0077, 0.4748, 0.2595], ["O", 0.4075, 0.0321, 0.4579], ["Si", 0.6789, 0.0889, 0.5279], ["O", 0.2089, 0.9384, 0.4481], ["O", 0.31, 0.1486, 0.9971], ["O", 0.9315, 0.3222, 0.484], ["O", 0.6116, 0.4194, 0.8158], ["La", 0.6053, 0.3511, 0.1241], ["La", 0.4443, 0.53, 0.7727], ["O", 0.4897, 0.7437, 0.7524], ["La", 0.6915, 0.3367, 0.646], ["O", 0.769, 0.1442, 0.6121], ["O", 0.0234, 0.119, 0.4392], ["Si", 0.2108, 0.6636, 0.9396], ["O", 0.1901, 0.2189, 0.6069], ["O", 0.8865, 0.963, 0.0535], ["O", 0.5247, 0.7694, 0.0334], ["O", 0.388, 0.6457, 0.2233], ["O", 0.7337, 0.708, 0.0746], ["O", 0.5901, 0.9996, 0.5976], ["O", 0.403, 0.9288, 0.1331], ["O", 0.3386, 0.6114, 0.9264], ["Si", 0.3387, 0.9048, 0.4536], ["Si", 0.6099, 0.6647, 0.0197], ["Si", 0.8188, 0.7066, 0.6178], ["Si", 0.0734, 0.2573, 0.9944], ["O", 0.2029, 0.6196, 0.6082], ["O", 0.2004, 0.027, 0.8352], ["La", 0.2822, 0.2174, 0.7909], ["Si", 0.1663, 0.5438, 0.7189], ["O", 0.9119, 0.2294, 0.2699], ["La", 0.2285, 0.1541, 0.4247], ["O", 0.0166, 0.0433, 0.6828], ["La", 0.8509, 0.513, 0.4039], ["O", 0.1054, 0.3009, 0.3532], ["O", 0.1006, 0.5044, 0.449], ["O", 0.2636, 0.453, 0.7399], ["La", 0.331, 0.5059, 0.1078], ["Si", 0.5, 0.9062, 0.0424], ["O", 0.7194, 0.3596, 0.4372], ["Si", 0.8663, 0.2867, 0.1505], ["O", 0.5336, 0.469, 0.5904], ["O", 0.6467, 0.6578, 0.8828], ["O", 0.8514, 0.5708, 0.6337], ["O", 0.7804, 0.1927, 0.1036], ["O", 0.0913, 0.2724, 0.8608], ["O", 0.8057, 0.7398, 0.4871], ["O", 0.9653, 0.3233, 0.0558], ["Si", 0.9824, 0.2399, 0.3885], ["O", 0.3986, 0.8146, 0.37], ["O", 0.6549, 0.7852, 0.2738], ["O", 0.0714, 0.9176, 0.1821], ["Si", 0.9134, 0.5035, 0.7449], ["Si", 0.5365, 0.5076, 0.4595], ["La", 0.9539, 0.548, 0.0884], ["O", 0.2625, 0.1479, 0.2162], ["O", 0.8013, 0.406, 0.1688], ["O", 0.0393, 0.1216, 0.0139], ["Si", 0.546, 0.3056, 0.8564], ["O", 0.8614, 0.3779, 0.741], ["O", 0.4419, 0.6104, 0.4409], ["O", 0.688, 0.865, 0.8268], ["O", 0.6511, 0.5774, 0.4285], ["Si", 0.1211, 0.4383, 0.3273]]}, "structure_after_r2scan": {"lattice_angstrom": [[12.058, -0.33, 0.018], [-0.33, 11.494, -0.083], [0.018, -0.083, 11.856]], "sites_fractional": [["O", 0.9068, 0.78, 0.6999], ["O", 0.3842, 0.8873, 0.5871], ["O", 0.1513, 0.5955, 0.0396], ["Si", 0.3694, 0.6803, 0.3569], ["La", 0.8601, 0.7698, 0.8908], ["O", 0.9035, 0.5694, 0.8652], ["O", 0.8537, 0.854, 0.2224], ["Si", 0.7628, 0.7391, 0.2126], ["La", 0.6229, 0.789, 0.4655], ["O", 0.5956, 0.2104, 0.7703], ["La", 0.231, 0.9778, 0.0759], ["O", 0.9593, 0.7463, 0.061], ["O", 0.2427, 0.6744, 0.4018], ["La", 0.6734, 0.0807, 0.9052], ["La", 0.0205, 0.8756, 0.5261], ["La", 0.9811, 0.2219, 0.651], ["Si", 0.1516, 0.6128, 0.486], ["O", 0.144, 0.6347, 0.8194], ["Si", 0.2935, 0.2352, 0.1039], ["O", 0.4204, 0.3377, 0.8489], ["O", 0.2233, 0.8068, 0.9483], ["O", 0.0379, 0.4829, 0.6952], ["Si", 0.6217, 0.2934, 0.3956], ["Si", 0.953, 0.0373, 0.9443], ["O", 0.5277, 0.3939, 0.3771], ["O", 0.8264, 0.6268, 0.2472], ["O", 0.01, 0.9308, 0.8715], ["La", 0.7258, 0.0368, 0.2302], ["O", 0.6334, 0.2215, 0.2801], ["O", 0.3975, 0.329, 0.1244], ["O", 0.5545, 0.5473, 0.061], ["O", 0.8681, 0.101, 0.8697], ["O", 0.14, 0.8542, 0.6865], ["O", 0.3931, 0.0867, 0.6959], ["O", 0.7063, 0.0053, 0.4289], ["Si", 0.9569, 0.8684, 0.1308], ["Si", 0.6204, 0.7674, 0.7869], ["O", 0.2332, 0.4544, 0.258], ["O", 0.1832, 0.3109, 0.0619], ["O", 0.5893, 0.2622, 0.9767], ["O", 0.6898, 0.7189, 0.6742], ["La", 0.337, 0.879, 0.7939], ["O", 0.4683, 0.9555, 0.9224], ["O", 0.0367, 0.6768, 0.4788], ["O", 0.6146, 0.9821, 0.0822], ["O", 0.5941, 0.1986, 0.4975], ["Si", 0.4469, 0.0242, 0.5936], ["Si", 0.0936, 0.9595, 0.7601], ["O", 0.0094, 0.4854, 0.2697], ["O", 0.4008, 0.0453, 0.4622], ["Si", 0.6751, 0.0893, 0.5334], ["O", 0.2084, 0.9314, 0.4404], ["O", 0.3043, 0.1513, 0.9944], ["O", 0.9311, 0.3149, 0.4718], ["O", 0.6088, 0.4317, 0.8135], ["La", 0.5966, 0.3644, 0.1374], ["La", 0.443, 0.5312, 0.7687], ["O", 0.494, 0.7551, 0.748], ["La", 0.6917, 0.3475, 0.6498], ["O", 0.7714, 0.1479, 0.6095], ["O", 0.008, 0.1056, 0.4268], ["Si", 0.2107, 0.6663, 0.936], ["O", 0.1738, 0.2156, 0.5953], ["O", 0.8906, 0.9538, 0.0407], ["O", 0.5188, 0.7724, 0.0392], ["O", 0.3952, 0.651, 0.2314], ["O", 0.7251, 0.7142, 0.0784], ["O", 0.5792, 0.0025, 0.5986], ["O", 0.3986, 0.9304, 0.1374], ["O", 0.3353, 0.6188, 0.9181], ["Si", 0.3359, 0.9099, 0.4579], ["Si", 0.6031, 0.6722, 0.0212], ["Si", 0.8178, 0.7031, 0.6284], ["Si", 0.0753, 0.2566, 0.9914], ["O", 0.2063, 0.6163, 0.6107], ["O", 0.1981, 0.0279, 0.82], ["La", 0.2657, 0.2264, 0.78], ["Si", 0.1631, 0.5402, 0.7196], ["O", 0.8928, 0.213, 0.2607], ["La", 0.2134, 0.1521, 0.4184], ["O", 0.0167, 0.025, 0.6718], ["La", 0.8642, 0.5266, 0.4114], ["O", 0.0914, 0.2879, 0.3276], ["O", 0.1279, 0.4767, 0.4513], ["O", 0.2557, 0.4493, 0.7425], ["La", 0.3305, 0.5193, 0.1043], ["Si", 0.496, 0.9117, 0.0495], ["O", 0.7259, 0.3712, 0.443], ["Si", 0.8594, 0.2732, 0.1378], ["O", 0.5291, 0.4658, 0.5907], ["O", 0.6388, 0.6681, 0.8852], ["O", 0.8415, 0.5623, 0.6429], ["O", 0.7784, 0.1717, 0.0844], ["O", 0.0839, 0.2749, 0.8584], ["O", 0.82, 0.7455, 0.4997], ["O", 0.969, 0.3136, 0.0581], ["Si", 0.9717, 0.2279, 0.3754], ["O", 0.4071, 0.8209, 0.3833], ["O", 0.6617, 0.7907, 0.2815], ["O", 0.0684, 0.9223, 0.1801], ["Si", 0.9137, 0.4976, 0.7483], ["Si", 0.5414, 0.5118, 0.4633], ["La", 0.9602, 0.5425, 0.0907], ["O", 0.2599, 0.1553, 0.2121], ["O", 0.8019, 0.3955, 0.1533], ["O", 0.0503, 0.1149, 0.0116], ["Si", 0.5496, 0.3091, 0.8563], ["O", 0.8607, 0.3664, 0.7439], ["O", 0.4478, 0.6103, 0.4443], ["O", 0.692, 0.8799, 0.8328], ["O", 0.6554, 0.5892, 0.4419], ["Si", 0.12, 0.4301, 0.3199]]}, "run_times": ["r²SCAN and HSE06 on the channel's crystal in our DFT code (4 atoms): 11 s on 16 vCPUs (Intel Xeon).", "melt, quench and vibrations of the glass with PET-MAD, 6 runs (112 atoms): 1,949 to 2,708 s each on 4 vCPUs (AMD EPYC).", "r²SCAN relaxation of the glass in our DFT code, 6 runs (112 atoms): 209 to 543 s each on 16 vCPUs (AMD EPYC).", "levels of the glass in our DFT code, once with HSE06 and twice with dielectric-dependent PBE0, 6 runs (112 atoms): 307 to 638 s each on 16 vCPUs (AMD EPYC).", "melt and quench of the insulator on the channel with PET-MAD, 10 runs (289 atoms): 918 to 1,954 s each on 16 vCPUs (AMD EPYC, Intel Xeon).", "r²SCAN relaxation of the stack in our DFT code, 10 runs (379 atoms): 397 to 1,774 s each on 16 vCPUs (AMD EPYC, Intel Xeon)."]}